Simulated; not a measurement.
{"formula": "Ti2Mn2Ir2ZnAl", "space_group": "P-4m2", "property": "Bader charges", "method": {"name": "r²SCAN, with Bader's analysis of the density", "program": "our DFT code", "known_error": "In our tests on over 100 crystals, our DFT code's and VASP's mean charges of an element differed by 0.01 e in the median, and by about 0.3 e at most, in perchlorates, where our DFT code's match a calculation with all the electrons."}, "notes": ["A Bader charge is not an oxidation state: in a salt it's usually smaller, and in an alloy it also counts how the atoms share the space.", "Our own script averages the atoms' charges, and gives any maximum of the density on a bond between two like atoms of a non-metal or metalloid to those atoms.", "Electrons between the atoms, as in an electride, count as an atom's unless the density has a maximum there.", "The values leave out spin–orbit coupling.", "The remaining notes are on the crystal's structure and ground state.", "r²SCAN can give a metal moments that are too large, or that the real one lacks, and can choose the wrong order."], "structure": {"cell": {"a": 4.408, "c": 5.903}, "sites": [["Ti", "1a", 0, 0, 0], ["Ti", "1c", 0.5, 0.5, 0.5], ["Mn", "2g", 0, 0.5, 0.2431], ["Ir", "2g", 0, 0.5, 0.7433], ["Zn", "1b", 0.5, 0.5, 0], ["Al", "1d", 0, 0, 0.5]], "relaxed_in": "r²SCAN", "starting_structure": "a calculated one from the Open Quantum Materials Database"}, "values": {"mean_charges_e": {"Ti": 1.38, "Mn": 0.27, "Ir": -2.54, "Zn": 0.05, "Al": 1.71}, "mean_basin_volumes_Å3": {"Ti": 9.6, "Mn": 12.8, "Ir": 25.4, "Zn": 12.4, "Al": 6.7}}, "ground_state": {"method": "r²SCAN", "program": "our DFT code", "energy_above_hull_meV_per_atom": 27, "magnetic_order": "antiferromagnetic"}, "run_times": {"this_property": ["Our DFT code, r²SCAN single point with Bader charges (16 atoms, 8×8×8 k-mesh, spin-polarised): 70 s on 16 vCPUs (AMD EPYC)."]}}